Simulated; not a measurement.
{"formula": "ScCu", "space_group": "Pm-3m", "property": "relaxed structure and ground state", "method": {"name": "r²SCANh", "program": "dft", "in_general": "The crystal is relaxed with density functional theory in a plane-wave PAW code, using r²SCANh, a hybrid of r²SCAN with a tenth of exact exchange, with spin. DFT starts from a learned potential's guess (PET-MAD or PET-OMat) where that lies near the starting structure, and from the starting structure too where the guess goes far. A few collinear magnetic orders are tried wherever a moment survives, and the relaxation keeps the starting symmetry unless such an order lowers it. All this is at 0 K, for perfectly ordered crystals, without zero-point energy, spin–orbit coupling, a Hubbard U or long-range dispersion forces. Here r²SCAN relaxes each crystal first and searches its magnetic orders. r²SCANh then relaxes it again on a coarser k-mesh, and its energy is corrected to the usual mesh by the change that r²SCAN shows between the two. That leaves an error of about 2 meV per atom in an insulator, and up to 20 in a metal. Where both functionals give a crystal no moments and a gap of over 0.15 eV, and r²SCAN shows that the coarser mesh displaces its structure, that is corrected in the same way."}, "notes": ["r²SCANh began from r²SCAN's result, and ran on a coarser k-mesh. Its energy is corrected to the usual mesh by the change that r²SCAN shows between the two, which in a metal leaves it uncertain by 5 to 20 meV per atom."], "structure": {"cell": {"a": 3.241}, "sites": [["Sc", "1a", 0, 0, 0], ["Cu", "1b", 0.5, 0.5, 0.5]], "relaxed_in": "r²SCANh", "starting_structure": "a measured one from the Crystallography Open Database", "before_relaxation": {"space_group": "Pm-3m", "cell": {"a": 3.256}, "sites": [["Sc", "1a", 0, 0, 0], ["Cu", "1b", 0.5, 0.5, 0.5]]}}, "values": {"volume_Å3_per_atom": 17.03, "density_g_per_cm3": 5.29, "formation_energy_eV_per_atom": -0.258, "band_gap_eV": 0.0, "magnetic_order": "none"}, "measured": ["Measured at an unlisted temperature: a = 3.256 Å (Transactions of the Metallurgical Society of AIME 224, 1082, 1962; COD 1523972). The relaxed volume is 1.4% smaller."], "notes_on_the_results": {"notes": ["Relaxed ScCu: space group Pm-3m, 2 atoms in the primitive cell, 17.03 Å³ per atom, 5.29 g/cm³", "Neighbours: Sc has 8 Cu at 2.81 Å and 6 Sc at 3.24 Å. Cu has 8 Sc at 2.81 Å and 6 Cu at 3.24 Å.", "Formation energy: −0.258 eV per atom, from hcp Sc (space group P6_3/mmc, ferromagnetic in the lowest state that our search found in r²SCANh, unlike the real metal; the moments lower it by about 75 meV per atom) and fcc Cu (space group Fm-3m).", "Magnetism: no moments. No lower state with moments came from a search in r²SCAN.", "r²SCAN had relaxed the crystal to 16.95 Å³ per atom.", "Band gap (r²SCANh): none, so it is a metal."]}, "run_times": {"this_calculation": ["r²SCAN single point, 11 runs: from 3 s (2 atoms, 1,458 k-points, light settings) to 8 s (2 atoms, 6,912 k-points) on 4 vCPUs, summing to 57 s.", "r²SCAN relaxation (2 atoms, 2,916 k-points, 5 steps): 4 s on 4 vCPUs (Intel Xeon 6975P-C).", "r²SCAN relaxation (2 atoms, 6,912 k-points, 4 steps): 3 s on one H100 GPU.", "r²SCANh relaxation (2 atoms, 1,372 k-points, 4 steps): 1.9 min on 16 vCPUs (AMD EPYC).", "Together these used 34 vCPU-minutes and 3 s of an H100."]}}